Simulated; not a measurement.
{"formula": "AlF3", "space_group": "Pm-3m", "property": "Seebeck coefficient against doping and temperature", "of": {"carriers": "electrons"}, "method": {"name": "Boltzmann equation at a constant relaxation time, on HSE06's bands with spin–orbit coupling, as our own script fitted them to its levels and r²SCAN's", "program": "The DFT code and BoltzTraP2 26.3.1"}, "notes": ["BoltzTraP2 interpolated the bands from 108 k-points that symmetry leaves distinct, and misses further points near the edges by about 1 meV.", "Each mass is that of one parabolic band with as many electrons and the same conductivity or Seebeck coefficient.", "While one sign of carrier conducts, the coefficient depends on how the relaxation time changes with energy, and not on its length. The second set of values has scattering in proportion to the density of states, which in doped crystals missed measurements by more, nearly always falling short, and sometimes had the wrong sign.", "The highest power factor is sought among the dopings of 10¹⁷ to 10²¹ per cm³ that give the coefficient the carriers' own sign, and leave the Fermi level within 0.5 eV of the gap.", "Doping only moves the Fermi level in the static crystal's bands, which is crude at 10²¹ per cm³. Phonon drag and polarons are left out, and whether the crystal can be so doped or so heated isn't calculated.", "The remaining notes are on the crystal's structure and ground state.", "A real form can lie above another if it is made at high pressure or temperature. DFT can also misrank two forms, as r²SCAN puts rutile above anatase, and hcp Co above bcc.", "The gap of a halide in r²SCAN is typically 25 to 35% too narrow, by our tests."], "caution": "Some of these results are doubtful; see the notes after them.", "structure": {"cell": {"a": 3.596}, "sites": [["Al", "1a", 0, 0, 0], ["F", "3d", 0.5, 0, 0]], "relaxed_in": "r²SCAN", "starting_structure": "a calculated one from the Materials Project"}, "values": {"net_doping_per_cm3": [1e+18, 1e+19, 1e+20, 1e+21], "seebeck_coefficient_microvolt_per_K": {"300 K": [-418, -226, -75, null], "600 K": [-508, -312, -134, null], "900 K": [-561, -364, -178, null]}, "seebeck_coefficient_with_scattering_by_density_of_states_microvolt_per_K": {"300 K": [-370, -184, -51, null], "600 K": [-461, -267, -99, null], "900 K": [-514, -318, -137, null]}, "conductivity_over_relaxation_time_1e18_per_ohm_m_s": {"300 K": [0.05, 0.5, 4.9, null], "600 K": [0.049, 0.49, 4.9, null], "900 K": [0.049, 0.49, 4.8, null]}, "fermi_level_above_the_conduction_band_bottom_eV": {"300 K": [-0.06, 0.01, 0.13, null], "600 K": [-0.17, -0.05, 0.12, null], "900 K": [-0.31, -0.13, 0.09, null]}, "conductivity_mass_in_electron_masses": {"300 K": [0.56, 0.56, 0.57, null], "600 K": [0.57, 0.57, 0.58, null], "900 K": [0.58, 0.58, 0.58, null]}, "seebeck_mass_in_electron_masses": {"300 K": [0.56, 0.56, 0.56, null], "600 K": [0.56, 0.56, 0.56, null], "900 K": [0.56, 0.56, 0.57, null]}, "highest_power_factor_over_relaxation_time_1e10_W_per_m_K2_s": {"300 K": 3.1, "600 K": 8.8, "900 K": 16}, "doping_at_that_power_factor_per_cm3": {"300 K": 4e+19, "600 K": 1e+20, "900 K": 2e+20}, "seebeck_coefficient_at_that_power_factor_microvolt_per_K": {"300 K": -128, "600 K": -132, "900 K": -132}, "gap_of_these_bands_eV": 10.11}, "ground_state": {"method": "r²SCAN", "program": "dft", "energy_above_hull_meV_per_atom": 10, "magnetic_order": "none"}, "notes_on_the_results": {"notes": ["The bands are r²SCAN's, corrected by a fit to HSE06's own levels at 58 k-points. Near the edges the fit misses a point that is left out of it by about 2 meV, on average.", "The bands have a gap of 10.11 eV, against a gap of 8.65 eV in r²SCAN with spin–orbit coupling.", "Within 0.3 eV of their bottom, the conduction bands have minima at Γ (one valley).", "A null Seebeck coefficient at one doping is where the Fermi level would lie over 0.5 eV beyond the gap, which wasn't calculated.", "The remaining notes are on the crystal's structure and ground state.", "The crystal's relaxation began in space group P321 with 12 atoms in the primitive cell, and ended within 0.03 Å of the higher symmetry of space group Pm-3m.", "The crystal lies 10 meV per atom above another structure of this formula, a measured one (COD 1000467) in space group R-3c."], "on_the_method": {"known_error": "In our only tests with gaps over 1 eV in r²SCAN, on three oxides and TiCoSb, whose gaps reach 2.2 eV, it fell short of all 14 measured coefficients, typically by a third."}}, "run_times": {"this_property": ["r²SCAN+SOC single point with band energies, 4 runs (4 atoms, 256 k-points): from 4 s (bands at 10 k-points) to 8 s (bands at 96 k-points) on 4 vCPUs (AMD EPYC), summing to 23 s.", "Gaussian-process model of a hybrid's correction to the bands, 3 runs: 2 s each on 4 vCPUs (AMD EPYC), summing to 6 s.", "HSE06+SOC single point with band energies, 2 runs (4 atoms, 108 k-points, light settings): 13 s (bands at 28 k-points) and 13 s (bands at 20 k-points) on 16 vCPUs (AMD EPYC).", "BoltzTraP2, band interpolation and Boltzmann transport (4 atoms, 7 bands, 108 irreducible k-points): 9 s on 4 vCPUs (AMD EPYC).", "BoltzTraP2, band interpolation and search for valleys (4 atoms, 7 bands, 108 irreducible k-points): 4 s on 4 vCPUs (AMD EPYC).", "Together these used 9.7 vCPU-minutes."]}}